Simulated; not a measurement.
{"formula": "MnGeO3", "space_group": "Pbca", "property": "relaxed structure and ground state", "method": {"name": "LAK", "program": "VASP 6.6.1", "in_general": "The crystal is relaxed with density functional theory in VASP, a plane-wave PAW code, using LAK, a meta-GGA functional, with spin. DFT starts from a learned potential's guess (PET-MAD or PET-OMat) where that lies near the starting structure, and from the starting structure too where the guess goes far. A few collinear magnetic orders are tried wherever a moment survives, and the relaxation keeps the starting symmetry unless such an order lowers it. All this is at 0 K, for perfectly ordered crystals, without zero-point energy, spin–orbit coupling, a Hubbard U or long-range dispersion forces. VASP gives the energies, forces and stresses, and our own optimiser moves the atoms and the cell, with the stress corrected for the finite cutoff."}, "structure": {"cell": {"a": 5.532, "b": 19.416, "c": 9.36}, "sites": [["Mn", "8c", 0.1356, 0.1235, 0.1523], ["Mn", "8c", 0.1449, 0.1225, 0.5143], ["Ge", "8c", 0.0419, 0.729, 0.6578], ["Ge", "8c", 0.2017, 0.0275, 0.8366], ["O", "8c", 0.03, 0.6808, 0.161], ["O", "8c", 0.0506, 0.689, 0.4916], ["O", "8c", 0.1099, 0.5547, 0.6876], ["O", "8c", 0.1797, 0.5693, 0.9847], ["O", "8c", 0.1749, 0.1938, 0.7217], ["O", "8c", 0.1984, 0.5631, 0.3394]], "relaxed_in": "LAK", "starting_structure": "a calculated one from the Materials Project", "before_relaxation": {"space_group": "Pbca", "cell": {"a": 5.474, "b": 19.251, "c": 9.21}, "sites": [["Mn", "8c", 0.1404, 0.1235, 0.1537], ["Mn", "8c", 0.1486, 0.1225, 0.5171], ["Ge", "8c", 0.0368, 0.7293, 0.6567], ["Ge", "8c", 0.1989, 0.0273, 0.8374], ["O", "8c", 0.0247, 0.6803, 0.16], ["O", "8c", 0.0458, 0.6894, 0.4887], ["O", "8c", 0.1146, 0.555, 0.6852], ["O", "8c", 0.1773, 0.5692, 0.9854], ["O", "8c", 0.1793, 0.1936, 0.7212], ["O", "8c", 0.1948, 0.5635, 0.3398]]}}, "values": {"volume_Å3_per_atom": 12.57, "density_g_per_cm3": 4.64, "formation_energy_eV_per_atom": -1.971, "band_gap_eV": 1.25, "least_direct_gap_eV": 1.25, "magnetic_order": "antiferromagnetic", "net_spin_moment_μB_per_formula_unit": 0.0, "largest_atomic_spin_moment_μB": 4.2}, "notes_on_the_results": {"notes": ["Relaxed MnGeO₃: space group Pbca, 80 atoms in the primitive cell, 12.57 Å³ per atom, 4.64 g/cm³", "Neighbours: Mn1 has 6 O at 2.12 to 2.30 Å [MnO₆ octahedron, angles 80 to 100°]. Mn2 has 6 O at 2.07 to 2.49 Å [MnO₆ octahedron, uneven bonds, angles 71 to 110°]. Ge1 and Ge2 have 4 O at 1.73 to 1.82 Å [GeO₄ tetrahedron, angles 96 to 118°]. O1 and O6 have 1 Ge at 1.75 to 1.76 Å and 3 Mn at 2.16 to 2.30 Å. O2 and O4 have 1 Ge at 1.73 to 1.74 Å and 2 Mn at 2.07 to 2.15 Å. O3 and O5 have 2 Ge at 1.78 to 1.82 Å (124 to 130° apart) and 1 Mn at 2.39 to 2.49 Å. The shortest Mn–Ge distance is 3.01 Å, Mn–Mn 3.13 Å and Ge–Ge 3.21 Å.", "Formation energy: −1.971 eV per atom, from antiferromagnetic δ-Mn (space group Im-3m, not its usual form), Ge (space group Fd-3m) and O₂ molecules.", "Magnetism: antiferromagnetic, with no net moment. Spins are opposed in all of the Mn1–Mn2 pairs at 3.13 Å and in all at 3.22 Å. The moments within atomic spheres, whose radii are about 0.4 of each atom's shortest bond and so grow with it, are Mn1 ±4.20, Mn2 ±4.14 μB. A doubled cell would be over our limit of 80 atoms, so spins that are one cell apart were parallel in every start.", "This is the lowest state found from eight collinear starts. On the structure relaxed from parallel spins, rougher runs with fewer k-points give the states these energies in meV per Mn, by the share of pairs that are opposed: this order (all of Mn1–Mn2 at 3.15 Å, none of Mn1–Mn1 at 3.31 Å, all of Mn2–Mn2 at 5.03 Å and none of Mn1–Mn2 at 5.10 Å), −6.5; all of Mn1–Mn2 at 3.15 Å, none of Mn1–Mn1 at 3.31 Å, all of Mn2–Mn2 at 5.03 Å and half of Mn1–Mn2 at 5.10 Å, −6.4; all of Mn1–Mn2 at 3.15 Å, none of Mn1–Mn1 at 3.31 Å, none of Mn2–Mn2 at 5.03 Å and half of Mn1–Mn2 at 5.10 Å, −6.1; parallel, 0. With each relaxed and with the full k-points, this state lies 6.9 meV per Mn below parallel spins. The list leaves out further states, from −6.0 up.", "Band gap (LAK): 1.25 eV, direct, at Γ. The valence bands are as high at the zone-boundary point k = (0, 0, 0.5), to within 0.01 eV. Here k is in the reciprocal axes of the conventional cell."]}, "run_times": {"this_calculation": ["The learned potential PET-OMat, first guess at the structure, which DFT may not use (80 atoms): 13 s on 4 vCPUs (AMD EPYC).", "VASP, LAK single point, 12 runs (80 atoms, spin-polarised): from 31 min (6 k-points, light settings) to 3.6 h (24 k-points) on 16 vCPUs, summing to 18 h.", "VASP, LAK single point (80 atoms, 32 k-points, spin-polarised): 2.4 h on 32 vCPUs (AMD EPYC).", "The learned potential PET-OMat, finite-difference Hessian to precondition DFT's relaxation, 4 runs (80 atoms): 20 to 26 s each on 4 vCPUs (AMD EPYC), summing to 90 s.", "VASP, LAK relaxation, 4 runs (80 atoms, spin-polarised): from 3.0 h (12 k-points, 4 steps) to 5.7 h (24 k-points, 5 steps) on 32 vCPUs (AMD EPYC), summing to 17 h.", "VASP, LAK single point with band energies (80 atoms, 24 k-points, bands at 31 k-points, spin-polarised): 4.1 h on 32 vCPUs (AMD EPYC).", "Together these used 1039 vCPU-hours."]}}